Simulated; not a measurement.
{"formula": "SrPb2As2", "space_group": "R-3m", "property": "relaxed structure and formation energy", "method": {"name": "r²SCAN+rVV10", "program": "dft", "known_error": "On layered crystals in our tests, it missed measured formation enthalpies by 0.08 eV per atom and volumes by 1.9% on average. Its competing phases and elements may have used any of our builds. Put on one zero, their energies agreed within 0.13 meV per atom in nine of ten, but about one magnetic run in fifty ended in another state."}, "notes": ["A learned potential took the relaxation's first steps, and DFT finished it. No distortion of lower symmetry was looked for, except any that an order of spins or orbitals brings, so the crystal may be unstable against one.", "The values with spin–orbit coupling rest on a further run, with no atom moved. All the others leave it out. In our tests on four compounds of Pb, formation energies lay 0.12 eV per atom below measured enthalpies on average without the coupling, and 0.03 below with it.", "The hull is built from a list of measured and predicted phases of these elements, in the same method. Most of those were relaxed by a learned potential and then loosely by DFT, which in a few left the potential's cell as it was.", "Without spin–orbit coupling, which lowers free atoms of Tl, Pb, Bi and Po, the cohesive energy is too high.", "The formation energy is relative to fcc Sr (ferromagnetic in r²SCAN+rVV10, unlike the real metal; the moments lower that metal by about 8 meV per Sr atom), fcc Pb and grey As.", "Our list of phases has no other structure of this formula, so none was compared.", "Its two gaps alone don't show whether spin–orbit coupling has inverted the bands."], "caution": "Some of these results are doubtful; see the notes after them.", "structure": {"cell": {"a": 4.295, "c": 28.141}, "sites": [["Sr", "3a", 0, 0, 0], ["Pb", "6c", 0, 0, 0.2143], ["As", "6c", 0, 0, 0.4016]], "relaxed_in": "r²SCAN+rVV10", "before_relaxation": {"source": "a calculated one from the Alexandria database", "space_group": "R-3m", "cell": {"a": 4.345, "c": 28.748}, "sites": [["Sr", "3a", 0, 0, 0], ["Pb", "6c", 0, 0, 0.2159], ["As", "6c", 0, 0, 0.4005]]}}, "values": {"formation_energy_eV_per_atom": -0.684, "energy_above_hull_meV_per_atom": 0, "cohesive_energy_eV_per_atom": 3.54, "band_gap_eV": 0.0, "states_at_fermi_level_per_eV_per_atom": 0.003, "unenhanced_sommerfeld_coefficient_mJ_per_K2_per_mol_of_atoms": 0.008, "density_g_per_cm3": 7.22, "volume_Å3_per_atom": 29.97, "magnetic_order": "none", "formation_energy_with_spin_orbit_eV_per_atom": -0.644, "band_gap_with_spin_orbit_eV": 0.15, "dimensions_of_bonding": 2, "is_polar": false, "nearest_neighbours_Å": {"Pb–As": 2.86, "Sr–As": 3.14}, "neighbours": {"Sr": "6 As at 3.14 Å [SrAs₆ octahedron, angles 86 to 94°]", "Pb": "3 As at 2.86 Å and 3 Pb at 3.65 Å", "As": "3 Pb at 2.86 Å and 3 Sr at 3.14 Å"}, "lowest_mixture_of_other_formulas": [{"formula": "Sr3As4", "space_group": "Fdd2", "share_of_atoms": 0.467, "formation_energy_eV_per_atom": -1.163, "structure_is_from": "the Materials Project"}, {"formula": "Pb3As2", "space_group": "R-3m", "share_of_atoms": 0.333, "formation_energy_eV_per_atom": -0.105, "structure_is_from": "Alexandria"}, {"formula": "Pb", "share_of_atoms": 0.2}], "energy_above_that_mixture_meV_per_atom": -106}, "notes_on_the_results": {"notes": ["The states at the Fermi level are averaged over about 0.1 eV. The mesh of k-points doesn't resolve so few, so they and the Sommerfeld coefficient are only rough.", "Through its 6 As, Sr shares edges with 6 Sr and 6 Pb, and corners with 6 Pb. Through its 3 As, Pb shares edges with 3 Sr, and corners with 3 Sr and 6 Pb (Pb–As–Pb 97°).", "The strongest bonds, judged by their lengths, form layers, and the shortest contact between those is Pb–Pb at 3.65 Å.", "The relaxed crystal is itself among the listed phases, one built by analogy with a form of SrSn₂As₂.", "No moments survive from a start with parallel spins.", "Any gap is under 0.05 eV, as the valence and conduction bands touch or nearly do. They are at most 0.01 eV apart.", "Its bands, in r²SCAN+rVV10, touch or overlap only slightly, and that functional can close a real gap."]}, "run_times": {"relaxation_and_ground_state": ["The learned potential PET-MAD, first guess at the structure, which DFT may not use (5 atoms): 13 s on 4 vCPUs (AMD EPYC).", "r²SCAN+rVV10 single point, 3 runs (5 atoms): from 10 s (256 k-points, light settings) to 13 s (256 k-points, spin-polarised, light settings) on 4 vCPUs (Intel Xeon), summing to 35 s.", "r²SCAN+rVV10 relaxation (5 atoms, 121 k-points, 7 steps): 11 s on 4 vCPUs (AMD EPYC).", "r²SCAN+rVV10 relaxation, 2 runs (5 atoms): 12 s (338 k-points, 6 steps) and 18 s (722 k-points, 5 steps) on 16 vCPUs (AMD EPYC).", "r²SCAN+rVV10 single point with band energies, 2 runs (5 atoms, 392 k-points): 5 s (bands at 156 k-points) and 8 s (bands at 540 k-points) on 16 vCPUs (AMD EPYC).", "r²SCAN+rVV10 single point with band energies, 2 runs (5 atoms, 392 k-points): 7 s (bands at 3 k-points) and 9 s (bands at 19 k-points) on 4 vCPUs.", "r²SCAN+rVV10 single point with density of states (5 atoms, 121 k-points, 968-point k-mesh for the density of states): 14 s on 4 vCPUs (Intel Xeon).", "r²SCAN+rVV10+SOC single point with density of states (5 atoms, 121 k-points, 968-point k-mesh for the density of states): 17 s on 16 vCPUs (AMD EPYC).", "r²SCAN+rVV10+SOC single point with band energies (5 atoms, 121 k-points, bands at 10 k-points): 13 s on 4 vCPUs (Intel Xeon).", "r²SCAN+rVV10+SOC single point with band energies (5 atoms, 121 k-points, with a search for the band edges over many further k-points): 6 s on 16 vCPUs (AMD EPYC).", "Together these used 24 vCPU-minutes."]}}